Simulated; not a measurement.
{"formula": "NaRh2O4", "space_group": "Pnma", "property": "electric field gradients and quadrupole couplings", "method": {"name": "r²SCAN", "program": "dft", "known_error": "In our tests on 74 crystals, none a known magnet or with a U, 83 quadrupole couplings lay typically 10% from the measured ones, but small ones can be far off, and in four salts with nearly degenerate d orbitals Fe's Mössbauer splittings were mostly 1.6 to 3 times too large."}, "notes": ["The gradients are for atoms at rest. Vzz is the tensor's principal value of largest size. A coupling is the size of eQVzz/h, for the isotope's tabulated quadrupole moment Q (Stone, IAEA, INDC(NDS)-0833, 2021). A site's number counts its element's sites in the structure's order.", "The gradients are those of the magnetic state, whose order, uneven filling of the orbitals or slight distortion can give a site a gradient or an asymmetry that the structure's symmetry forbids. Where it makes a site's atoms differ, the largest is given. An NQR line leaves out the hyperfine field of that order, which would split it.", "The remaining notes are on the crystal's structure and ground state.", "Without a U, r²SCAN can turn an insulating oxide or halide with moments into a metal.", "r²SCAN can give a metal moments that are too large, or that the real one lacks, and can choose the wrong order."], "caution": "The crystal's structure or ground state is in some doubt; see the notes after the results.", "values": {"sites": {"Na": {"Vzz_1e21_V_per_m2": -0.21, "asymmetry": 0.7, "Vzz_axis": "along b", "isotope": "23Na", "quadrupole_coupling_size_MHz": 0.521, "highest_NQR_line_MHz": 0.281}, "Rh1": {"Vzz_1e21_V_per_m2": -6.02, "asymmetry": 0.38}, "Rh2": {"Vzz_1e21_V_per_m2": 2.73, "asymmetry": 0.26}, "O1": {"Vzz_1e21_V_per_m2": -4.83, "asymmetry": 0.11, "isotope": "17O", "quadrupole_coupling_size_MHz": 2.99, "highest_NQR_line_MHz": 0.896}, "O2": {"Vzz_1e21_V_per_m2": -8.63, "asymmetry": 0.43, "isotope": "17O", "quadrupole_coupling_size_MHz": 5.34, "highest_NQR_line_MHz": 1.55}, "O3": {"Vzz_1e21_V_per_m2": -5.35, "asymmetry": 0.26, "isotope": "17O", "quadrupole_coupling_size_MHz": 3.31, "highest_NQR_line_MHz": 0.981}, "O4": {"Vzz_1e21_V_per_m2": -7.32, "asymmetry": 0.51, "isotope": "17O", "quadrupole_coupling_size_MHz": 4.53, "highest_NQR_line_MHz": 1.3}}}, "structure": {"cell": {"a": 8.992, "b": 3.053, "c": 10.681}, "sites": [["Na", "4c", 0.2379, 0.25, 0.1563], ["Rh", "4c", 0.0563, 0.25, 0.383], ["Rh", "4c", 0.0869, 0.25, 0.8975], ["O", "4c", 0.0829, 0.25, 0.5704], ["O", "4c", 0.3028, 0.25, 0.8377], ["O", "4c", 0.3829, 0.25, 0.521], ["O", "4c", 0.4683, 0.25, 0.2882]], "relaxed_in": "r²SCAN", "starting_structure": "a measured one from the Crystallography Open Database"}, "ground_state": {"method": "r²SCAN", "program": "dft", "energy_above_hull_meV_per_atom": 0, "magnetic_order": "ferromagnetic", "kind_of_order_is_decided_in_this_method": false}, "notes_on_the_results": {"notes": ["At Rh1, Rh2, O1, O2, O3 and O4, a coarser mesh of k-points may change the gradient by up to a quarter, or by 0.04 × 10²¹ V/m² where it is small.", "The remaining notes are on the crystal's structure and ground state.", "Learned potentials relaxed some other structures of this formula and put them higher, and DFT didn't calculate them, so one may still be lower.", "The magnetic order is undecided, since the lowest states are too close to rank with confidence."]}, "run_times": {"this_property": ["r²SCAN single point with electric field gradients, 2 runs (28 atoms, spin-polarised): 45 s (180 k-points) and 63 s (360 k-points) on 16 vCPUs (AMD EPYC)."]}}